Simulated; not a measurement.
{"formula": "DyMn12", "space_group": "I-4m2", "property": "optical response and colour of a metal", "method": {"name": "r²SCAN", "program": "our DFT code", "known_error": "In our tests on 21 metals, its reflectance near 633 nm missed the measured one by 4 percentage points in the median, but by 19 to 28 in copper, TiN and AuAl₂, and in an earlier test by 38 in VN."}, "notes": ["The spectrum is that of independent particles, without local fields or spin–orbit coupling. The free electrons' damping isn't calculated, but taken as 0.1 eV. The transitions between bands are smeared by 0.1 eV, and their lifetimes, which would smooth peaks and dips, are left out.", "A reflectance is a flat surface's at normal incidence, and the colour is that of its mirror reflection in daylight. They and ε are means over polarisations. The film is free-standing and has that mean ε, and the sunlight is AM1.5G. The sphere is far smaller than the wavelength, and a value for a range is a mean over photon energy.", "These are the figures of the magnetic order that is given, and can change much with that order. The plasma energy and colour can be far off if the moments are false. The 4f electrons of Dy are held in the core, so every transition from or to them is missing.", "The lowest plasmon is taken as the first energy at which ε₁ rises through zero with an ε₂ under 2, or under 5 if that zero is sharp. The strongest peak of energy loss can lie far higher. Over 8 eV ε₁ often grazes zero, so the plasmon can be many eV wide, and another zero could have counted. Its energy hasn't been tested against measurement.", "The remaining notes are on the crystal's structure and ground state.", "Dy is calculated as trivalent, with its 4f electrons held in the core, so their moment and levels are left out. Its PAW file is pslibrary's, regenerated with an added f projector that was set by agreement with VASP.", "r²SCAN can give a metal moments that are too large, or that the real one lacks, and can choose the wrong order.", "r²SCAN's large moments on Mn made several metals' volumes over 5% too large in our tests."], "caution": "The crystal's structure or ground state is in some doubt; see the notes after the results.", "structure": {"cell": {"a": 9.056, "c": 5.036}, "sites": [["Dy", "2a", 0, 0, 0], ["Mn", "8h", 0.2462, 0.7462, 0.25], ["Mn", "8i", 0.2243, 0, 0.5276], ["Mn", "8i", 0.3518, 0, 0.0363]], "relaxed_in": "r²SCAN", "starting_structure": "a measured one from the Crystallography Open Database"}, "values": {"unscreened_plasma_energy_of_free_electrons_eV": 1.24, "least_unscreened_plasma_energy_over_polarisations_eV": 0.86, "polarisation_of_plasmon_and_onset": "along c", "lowest_plasmon_eV": 13.32, "interband_onset_eV": null, "reflectance_percent": {"450 nm": 46, "550 nm": 46, "633 nm": 49, "650 nm": 50}, "permittivity_at_633_nm": {"ε1": 2.3, "ε2": 18}, "interband_ε2": {"0.5 eV": 32, "0.75 eV": 42, "1 eV": 35, "1.25 eV": 33, "1.5 eV": 27, "2 eV": 17, "3 eV": 15, "5 eV": 8.3}, "colour_CIELAB": {"L*": 74, "a*": 2, "b*": 0, "C*": 2}, "sunlight_absorbed_by_an_opaque_piece_percent": 47, "daylight_through_a_10_nm_film_percent": 28, "width_of_hyperbolic_range_eV": 0.0, "absorption_of_a_small_sphere_in_water_um2_per_um3": {"400 to 700 nm": 14, "700 to 1350 nm": 4.7}, "mean_interband_ε2_from_800_to_2500_nm": 34}, "ground_state": {"method": "r²SCAN", "program": "our DFT code", "energy_above_hull_meV_per_atom": 12, "magnetic_order_without_4f_moments": "antiferromagnetic", "kind_of_order_is_decided_in_this_method": false}, "notes_on_the_results": {"notes": ["The free electrons' plasma energy is 1.24 eV (0.9 across c and 1.8 along c). The plasmon is given for light polarised along c, where the crystal conducts best. That polarisation's ε₁ first rises through zero at 0.17 eV, but with an ε₂ of 88 that is too damped to count as a plasmon. The lowest zero that is sharp, or has little loss, is the plasmon at 13.32 eV.", "Up to 8 eV, the mean ε₂ of the transitions between bands has local peaks of 42 at 0.8 eV and 5.1 at 7.2 eV. For light polarised along c, the ε₂ of the transitions between bands is already over 1 at 0.3 eV, the lowest energy that is looked at, so no onset is given. A clear window, in which it stays under 1 just above the plasmon, is looked for only where the plasmon lies under 5 eV.", "The absorption of a small sphere of it in water has no strong, clear peak between 0.5 and 5 eV, but rises to 63 μm² per μm³ by 5 eV. The sphere's plasmon needs ε₁ near −3.5 and a small ε₂.", "From 6.80 eV to 7.03 eV, ε₁ is negative for one polarisation and positive for another. But to count as hyperbolic it has to be larger in size than ε₂ in both, and no such range is 0.05 eV wide. Within that stretch it comes nearest at 6.88 eV, where ε is 0.17 + 4.5i across c and −2.0 + 4.4i along c.", "The remaining notes are on the crystal's structure and ground state.", "Its volume ends 18% larger than in the measured structure from which it began, which is beyond the usual error.", "The crystal's relaxation began in space group I4/mmm with 13 atoms in the primitive cell, and didn't keep that symmetry.", "The magnetic order is undecided, since the runs disagree on how the lowest states rank.", "Against the structure on which the magnetic orders were first compared, the lowest one's relaxation strains the crystal by up to 1.8% and shifts atoms by up to 0.19 Å."]}, "run_times": {"this_property": ["Our DFT code, r²SCAN single point with independent-particle optics (26 atoms, 250 k-points, 254 empty bands, spin-polarised): 1.7 h on 16 vCPUs (AMD EPYC)."]}}